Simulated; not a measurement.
{"formula": "Cs", "space_group": "Fm-3m", "property": "sound speeds, the Debye temperature, and rough estimates of the thermal conductivity", "method": {"name": "Christoffel's equation for sound, starting from the crystal as relaxed in revPBE+D3", "program": "dft", "in_general": "The elastic constants, from strained cells in the ground state's own method, give the speeds and the Debye temperature. Cahill's model gives the conductivity of a glass, and Slack's formula a rough one for the crystal, with no scattering calculated and the anharmonicity guessed from Poisson's ratio. In our test on 51 measured crystals, with r²SCAN's elastic constants, Slack's was typically off by a factor of 2.6, either way. The ground state's own program gives the stresses. Our own scripts fit the elastic constants to them, and apply the published formulas."}, "caution": "Some of these results are doubtful; see the notes after them.", "structure": {"cell": {"a": 7.8}, "sites": [["Cs", "4a", 0, 0, 0]], "relaxed_in": "revPBE+D3", "starting_structure": "a calculated one from the Materials Project"}, "values": {"longitudinal_sound_speed_of_a_polycrystal_in_km/s": null, "shear_sound_speed_of_a_polycrystal_in_km/s": null, "Debye_mean_of_the_sound_speeds_in_km/s": null, "highest_sound_speed_in_any_direction_in_km/s": null, "lowest_sound_speed_in_any_direction_in_km/s": null, "acoustic_impedance_of_a_polycrystal_in_MRayl": null, "Debye_temperature_from_the_elastic_constants_in_K": null, "least_lattice_thermal_conductivity_at_300_K_by_Cahill's_model_in_W/(m_K)": null, "lattice_thermal_conductivity_at_300_K_by_Slack's_formula_in_W/(m_K)": null}, "notes_on_the_results": {"notes": ["Sound, from the elastic constants by the DFT code's revPBE+D3: there are no speeds to give.", "Elastic constants in GPa (atoms relaxed under strains of about 2%): C₁₁ = 2.1, C₁₂ = 1.8, C₄₄ = 1.4.", "Hill's mean would give a bulk modulus of 1.9 GPa and a shear modulus of 0.6 GPa. Those may be far off, and don't count as results, since a strain in the proportions ε₁ = ε₂ = −0.5, ε₃ = 1 costs too little to tell whether the crystal is mechanically stable."]}, "run_times": {"this_calculation": ["revPBE+D3 relaxation in a fixed cell for the elastic constants, 2 runs (1 atom, 15×15×15 k-mesh, 1 step): 7 s each on 4 vCPUs (AMD EPYC)."]}}